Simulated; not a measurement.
{"material": "amorphous SiO₂/largely crystalline HfO₂ with an oxide layer of 75% Yb and 25% Sr", "family": "dipole layers between amorphous silica and largely crystalline hafnia", "design": {"dopant": "Yb", "codopant": "Sr", "share": 25}, "added_cations_1e14_per_cm2": {"Sr": 1.81, "Yb": 5.44}, "method": "Learned potentials made this structure. NEP89 quenched the two films, and PET-MAD relaxed them, and then, with every mass set to 25 u, melted the middle of the stack at 5000 K, held it at 3200 K for 4.5 ps, cooled it to 1400 K in 9 ps and then to 100 K, and relaxed it. r²SCAN in VASP at 420 eV (PAW, Γ point, dipole correction) then relaxed it for up to 12 steps, towards 0.12 eV/Å. Atoms tagged 0 stayed where the potentials put them, and those tagged 2 moved as one body. A threshold shift is the vacuum step of a blank, which is the same stack with a layer of HfO₂, less this stack's. The learned potential is poor for open 4f shells, so it melted Lu in place of Yb, and only the DFT relaxation tells the two apart. There Yb is trivalent, with its 4f electrons held in the core, so their levels are left out of the gap. Our DFT code has no PAW file of Eu, Gd or Yb with 4f in the core, so VASP calculated these cells. The undoped ones are our DFT code's.", "check_against_measurements": "This method missed its check: for six elements, differences between mean shifts were 0.32 V off, where 0.25 was allowed and predicting no change gives 0.44. That supports a large change's direction, and not its size. The other quantities are unchecked. Measured with Sr alone, in other stacks: the most negative of five caps of unknown dose (Kirsch et al., Applied Physics Letters, 2008), whose shifts were 0.25 to 0.6 V in size (Sivasubramani et al., VLSI Symposium 2007). No measured shift was compared for Yb.", "limits": "There is no silicon channel, gate metal or fixed charge, and the layer was put at the interface by hand. The potentials have no explicit long-range electrostatics. PET-MAD's energies favour large dipoles more than r²SCAN's do, so it probably exaggerates differences between layers. The slab's free faces can set its gap. The melt's height is fixed by an assumed volume for each oxide, which the added thickness mostly repeats.", "note": "This is one small glass. Its step scatters from glass to glass by 0.6 to 1.2 V, depending on the layer, so only the mean of many is a prediction. A state's shares are of its weight inside VASP's PAW spheres, and another division would give other shares.", "zero_of_the_shifts": "The blank only adds HfO₂ to HfO₂, which should shift nothing, yet its vacuum step lies 0.26 ± 0.05 V from that of the stack with no layer, for an unknown cause. So the zero of these shifts is unsure by about that much, and those from the blank were mostly more negative than the measured ones.", "threshold_shift_of_all_cells_V": {"mean": -0.468, "standard_error": 0.078, "cells": 127, "mean_from_the_stack_with_no_layer": -0.205}, "r2SCAN": {"vacuum_step_hafnia_less_silica_eV": -0.377, "slab_gap_eV": 3.876, "highest_filled_state_shares": {"O": 0.95, "Si": 0.0, "Hf": 0.05, "Yb": 0.0, "Sr": 0.0}, "lowest_empty_state_shares": {"O": 0.32, "Si": 0.13, "Hf": 0.06, "Yb": 0.49, "Sr": 0.01}, "threshold_shift_V": -0.507, "largest_force_left_eV_per_angstrom": 0.076, "dopants": {"Sr": {"effective_coordination_number": 5.48, "oxygen_bond_angstrom": 2.562, "share_of_its_oxygens_on_Si": 0.18, "share_of_its_oxygens_on_Hf": 0.82}, "Yb": {"effective_coordination_number": 5.13, "oxygen_bond_angstrom": 2.186, "share_of_its_oxygens_on_Si": 0.43, "share_of_its_oxygens_on_Hf": 0.48}}, "Si_O_Si_bridges": 42, "oxygens_on_one_Si": 11, "O_O_bonds": 0}, "structure_from_the_learned_potentials": {"cell_angstrom": [10.5, 10.5, 29.0], "elements": "O Si O O O O Si O O O Si O O Si O O Si Si Si O O Si O O O Si Si O Si O O O Si O O Si Si O O Si O Si O Si O O O O Si Si O O Si O O Si O O Si O O O O O O O Si O O O Si O O O Hf O O O O O Hf O O Hf O O Hf O O O Hf O O O Hf O O O Hf O Hf O O O O O O O O O O O Hf O O Hf Hf Hf O O Hf O O Hf Hf Hf Hf Hf Hf Hf O O O Hf Hf Hf O O O O O O Hf O Yb O O O O Yb Sr O O O O Yb Sr O O Yb Yb Yb O", "tags": "0100100010110011011101001011001101001001100010000001001000010111011011111122122211121122122121122121112221121222221121222221212221111111211112121111111111111111111", "positions_angstrom": [[7.891, 5.193, 6.369], [9.297, 0.062, 10.004], [6.822, 0.282, 8.099], [1.609, 0.13, 8.049], [2.127, 1.323, 10.21], [0.536, 1.276, 5.928], [8.693, 3.921, 7.033], [8.406, 7.182, 8.07], [1.52, 0.027, 12.904], [0.491, 7.145, 7.963], [9.31, 4.64, 10.116], [8.033, 1.243, 9.81], [2.058, 3.404, 5.419], [9.74, 7.282, 9.009], [9.698, 6.231, 10.188], [6.963, 8.978, 10.114], [4.563, 2.6, 8.308], [1.551, 7.116, 12.842], [0.942, 4.252, 11.892], [8.39, 4.382, 11.438], [5.439, 8.671, 7.802], [0.045, 9.811, 12.84], [3.94, 5.146, 5.28], [1.858, 6.798, 5.69], [6.051, 5.754, 8.578], [4.308, 0.776, 5.979], [8.766, 4.454, 13.088], [9.568, 9.761, 14.128], [6.03, 9.64, 8.953], [7.02, 7.79, 5.896], [5.074, 8.553, 11.922], [3.876, 1.311, 12.022], [7.302, 1.797, 8.365], [9.648, 8.982, 9.467], [4.41, 7.724, 5.534], [0.564, 7.515, 6.366], [6.648, 9.119, 11.736], [9.622, 7.086, 5.738], [4.414, 2.258, 5.23], [3.147, 2.327, 11.004], [9.687, 10.446, 11.583], [1.221, 1.483, 8.852], [6.127, 2.892, 8.405], [3.434, 6.524, 6.016], [1.412, 5.782, 11.938], [3.928, 3.719, 7.353], [5.436, 10.142, 5.622], [4.317, 1.161, 7.571], [8.194, 6.815, 6.49], [3.628, 3.622, 5.764], [8.135, 2.38, 7.081], [2.804, 7.884, 12.08], [0.884, 2.815, 6.348], [3.536, 6.479, 7.626], [10.252, 1.178, 9.293], [1.424, 10.497, 6.427], [8.848, 4.271, 8.594], [2.868, 0.084, 5.691], [5.616, 8.594, 6.185], [0.254, 3.906, 10.456], [0.703, 9.109, 6.109], [7.604, 8.177, 12.57], [2.281, 3.288, 12.015], [4.702, 10.144, 9.735], [10.112, 3.799, 6.26], [4.011, 2.949, 9.817], [4.719, 6.456, 8.713], [1.507, 2.741, 7.864], [4.637, 5.926, 12.649], [6.572, 0.114, 12.247], [4.275, 7.121, 11.736], [4.104, 6.943, 10.115], [3.056, 6.314, 20.162], [6.481, 6.135, 20.139], [10.068, 0.659, 22.24], [8.321, 10.043, 21.953], [6.641, 3.289, 19.711], [6.569, 9.721, 23.765], [8.32, 7.319, 21.761], [8.316, 2.069, 21.754], [10.079, 4.836, 18.602], [8.568, 3.5, 17.969], [2.712, 3.31, 15.402], [4.818, 8.573, 23.342], [10.126, 6.146, 20.176], [7.323, 8.695, 15.733], [1.317, 8.575, 23.346], [1.317, 4.796, 21.956], [3.13, 8.673, 19.057], [4.818, 10.044, 21.951], [8.317, 3.32, 23.34], [9.855, 7.636, 15.828], [8.318, 4.794, 21.954], [10.236, 1.911, 15.743], [8.295, 7.469, 19.599], [3.069, 2.028, 23.71], [3.072, 7.279, 23.718], [4.847, 0.487, 17.924], [6.568, 5.908, 22.245], [3.051, 1.168, 20.059], [1.017, 6.857, 16.179], [1.155, 6.326, 18.132], [4.816, 4.796, 21.954], [6.565, 7.28, 23.713], [6.567, 2.028, 23.708], [1.419, 0.93, 17.862], [4.773, 2.585, 14.141], [4.814, 7.32, 21.758], [4.627, 3.213, 18.213], [4.816, 2.069, 21.754], [10.064, 2.027, 23.713], [1.317, 10.044, 21.953], [3.067, 0.659, 22.239], [1.314, 7.322, 21.764], [9.99, 3.347, 19.997], [8.338, 2.06, 19.568], [8.319, 8.572, 23.344], [1.093, 3.101, 16.465], [3.066, 9.721, 23.766], [1.314, 2.072, 21.756], [4.816, 3.32, 23.34], [10.07, 9.719, 23.769], [10.065, 7.277, 23.722], [1.347, 7.564, 19.641], [10.067, 5.91, 22.248], [1.126, 1.985, 19.682], [1.316, 3.322, 23.342], [6.57, 0.657, 22.238], [3.066, 5.91, 22.247], [8.462, 7.942, 14.365], [10.02, 8.478, 19.135], [10.048, 0.822, 20.096], [6.639, 0.795, 20.108], [6.481, 4.706, 18.261], [4.771, 7.233, 19.526], [4.984, 1.884, 19.626], [6.567, 4.468, 23.768], [6.653, 8.493, 18.951], [1.784, 8.708, 16.692], [5.053, 6.125, 17.93], [1.328, 3.536, 18.388], [10.067, 4.468, 23.77], [2.896, 10.155, 17.556], [3.066, 4.468, 23.77], [6.723, 9.971, 17.347], [3.331, 0.57, 15.752], [6.375, 3.919, 16.372], [8.289, 5.98, 18.262], [1.931, 6.698, 14.354], [3.326, 9.925, 11.204], [4.662, 5.026, 14.799], [0.318, 8.152, 12.652], [10.39, 3.994, 13.086], [7.969, 3.241, 13.836], [0.162, 4.841, 16.383], [8.21, 2.585, 16.099], [10.094, 10.048, 16.707], [8.22, 0.903, 17.794], [6.641, 1.157, 15.579], [4.836, 2.171, 16.343], [2.82, 1.619, 14.0], [6.526, 1.692, 13.519], [8.556, 5.872, 13.808]]}, "structure_after_r2SCAN": {"cell_angstrom": [10.5, 10.5, 29.0], "elements": "O Si O O O O Si O O O Si O O Si O O Si Si Si O O Si O O O Si Si O Si O O O Si O O Si Si O O Si O Si O Si O O O O Si Si O O Si O O Si O O Si O O O O O O O Si O O O Si O O O Hf O O O O O Hf O O Hf O O Hf O O O Hf O O O Hf O O O Hf O Hf O O O O O O O O O O O Hf O O Hf Hf Hf O O Hf O O Hf Hf Hf Hf Hf Hf Hf O O O Hf Hf Hf O O O O O O Hf O Yb O O O O Yb Sr O O O O Yb Sr O O Yb Yb Yb O", "tags": "0100100010110011011101001011001101001001100010000001001000010111011011111122122211121122122121122121112221121222221121222221212221111111211112121111111111111111111", "positions_angstrom": [[7.891, 5.193, 6.369], [9.304, 0.065, 9.976], [6.822, 0.282, 8.099], [1.609, 0.13, 8.049], [2.123, 1.328, 10.197], [0.536, 1.276, 5.928], [8.693, 3.921, 7.033], [8.406, 7.182, 8.07], [1.596, -0.026, 12.798], [0.491, 7.145, 7.963], [9.329, 4.636, 10.097], [8.036, 1.248, 9.803], [2.058, 3.404, 5.419], [9.74, 7.282, 9.009], [9.721, 6.224, 10.176], [6.986, 8.959, 10.072], [4.563, 2.6, 8.308], [1.62, 7.086, 12.718], [0.977, 4.249, 11.83], [8.395, 4.39, 11.402], [5.439, 8.671, 7.802], [0.114, 9.766, 12.746], [3.94, 5.146, 5.28], [1.858, 6.798, 5.69], [6.093, 5.738, 8.408], [4.308, 0.776, 5.979], [8.795, 4.475, 13.038], [9.669, 9.691, 14.05], [6.03, 9.64, 8.953], [7.02, 7.79, 5.896], [5.147, 8.546, 11.912], [3.914, 1.284, 11.966], [7.302, 1.797, 8.365], [9.657, 8.983, 9.443], [4.41, 7.724, 5.534], [0.564, 7.515, 6.366], [6.713, 9.11, 11.701], [9.622, 7.086, 5.738], [4.414, 2.258, 5.23], [3.162, 2.307, 10.983], [9.742, 10.458, 11.535], [1.221, 1.483, 8.852], [6.127, 2.892, 8.405], [3.434, 6.524, 6.016], [1.502, 5.76, 11.803], [3.928, 3.719, 7.353], [5.436, 10.142, 5.622], [4.317, 1.161, 7.571], [8.194, 6.815, 6.49], [3.628, 3.622, 5.764], [8.135, 2.38, 7.081], [2.902, 7.836, 12.012], [0.884, 2.815, 6.348], [3.536, 6.479, 7.626], [10.235, 1.178, 9.229], [1.424, 10.497, 6.427], [8.848, 4.271, 8.594], [2.868, 0.084, 5.691], [5.616, 8.594, 6.185], [0.268, 3.882, 10.41], [0.703, 9.109, 6.109], [7.706, 8.178, 12.495], [2.29, 3.261, 11.988], [4.708, 10.148, 9.727], [10.112, 3.799, 6.26], [4.011, 2.958, 9.805], [4.775, 6.438, 8.655], [1.507, 2.741, 7.864], [4.757, 5.907, 12.633], [6.632, 0.116, 12.162], [4.39, 7.096, 11.714], [4.252, 6.903, 10.093], [3.164, 6.372, 19.922], [6.57, 6.158, 19.894], [10.166, 0.721, 21.991], [8.419, 10.105, 21.704], [6.738, 3.322, 19.472], [6.667, 9.783, 23.516], [8.417, 7.382, 21.512], [8.414, 2.132, 21.504], [10.166, 4.872, 18.414], [8.669, 3.543, 17.768], [2.78, 3.261, 15.331], [4.916, 8.636, 23.093], [10.207, 6.204, 19.946], [7.298, 8.684, 15.595], [1.415, 8.637, 23.096], [1.415, 4.859, 21.706], [3.257, 8.706, 18.835], [4.915, 10.106, 21.701], [8.415, 3.383, 23.09], [9.897, 7.652, 15.753], [8.416, 4.857, 21.704], [10.314, 1.933, 15.543], [8.417, 7.514, 19.371], [3.167, 2.09, 23.46], [3.17, 7.342, 23.469], [4.912, 0.538, 17.74], [6.666, 5.97, 21.995], [3.134, 1.193, 19.828], [1.067, 6.879, 16.039], [1.26, 6.338, 17.951], [4.914, 4.858, 21.705], [6.662, 7.342, 23.464], [6.665, 2.091, 23.458], [1.534, 1.023, 17.62], [4.781, 2.646, 14.01], [4.912, 7.383, 21.509], [4.672, 3.256, 18.037], [4.914, 2.132, 21.504], [10.162, 2.089, 23.463], [1.415, 10.107, 21.703], [3.165, 0.721, 21.989], [1.412, 7.385, 21.514], [10.071, 3.392, 19.792], [8.43, 2.109, 19.35], [8.417, 8.635, 23.095], [1.135, 3.118, 16.326], [3.164, 9.783, 23.516], [1.412, 2.134, 21.506], [4.914, 3.383, 23.09], [10.167, 9.782, 23.52], [10.163, 7.34, 23.472], [1.483, 7.602, 19.418], [10.165, 5.973, 21.998], [1.221, 2.043, 19.467], [1.414, 3.385, 23.092], [6.668, 0.72, 21.988], [3.164, 5.973, 21.997], [8.502, 7.928, 14.312], [10.126, 8.513, 18.894], [10.15, 0.877, 19.846], [6.737, 0.849, 19.871], [6.613, 4.757, 18.068], [4.893, 7.269, 19.286], [5.068, 1.928, 19.416], [6.665, 4.531, 23.518], [6.753, 8.518, 18.74], [1.867, 8.723, 16.548], [5.163, 6.164, 17.677], [1.414, 3.606, 18.218], [10.165, 4.53, 23.52], [2.98, 10.196, 17.371], [3.164, 4.531, 23.52], [6.77, 10.034, 17.168], [3.447, 0.507, 15.559], [6.454, 3.924, 16.215], [8.387, 6.02, 18.048], [1.978, 6.673, 14.233], [3.358, 9.877, 11.214], [4.679, 5.111, 14.832], [0.403, 8.126, 12.476], [10.425, 4.064, 13.031], [8.023, 3.237, 13.75], [0.251, 4.876, 16.198], [8.272, 2.571, 15.938], [10.186, 10.068, 16.605], [8.296, 0.942, 17.58], [6.671, 1.183, 15.4], [4.887, 2.212, 16.185], [2.855, 1.62, 13.91], [6.521, 1.755, 13.359], [8.572, 5.884, 13.764]]}, "run_times": ["melt and quench of 2 cells with the learned potential PET-MAD, 64 runs (163 atoms): 2,283 to 5,986 s each on 4 vCPUs (AMD EPYC, Intel Xeon).", "r²SCAN relaxation in VASP, 127 runs (163 atoms): 1,312 to 5,011 s each on 16 vCPUs (AMD EPYC, Intel Xeon).", "HSE06 single point in VASP, 4 runs (163 atoms): 970 to 1,998 s each on 16 vCPUs (AMD EPYC)."]}